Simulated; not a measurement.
{"formula": "KTaB2O6", "space_group": "Pmn2_1", "property": "phonon spectrum", "method": {"name": "harmonic phonons by finite displacements in r²SCAN", "program": "Our DFT code for the forces and phonopy 4.13 for the interpolation, with our own scripts for the force constants and sums", "known_error": "In our tests of r²SCAN, 11 of 136 crystals with a measured structure had an imaginary mode, and in 7 crystals whose lowest mode was at 20i to 73i cm⁻¹, VASP's lay within 9 cm⁻¹ of it."}, "notes": ["The force constants are from frozen waves at 8 distinct wavevectors, on a superlattice that is at least 7 Å across.", "The LO–TO splitting is from Born charges and ε∞ found by perturbation theory in our DFT code with r²SCAN.", "The optical frequencies at Γ are without the shift of the longitudinal modes.", "The zone's boundary is listed only where a wave doubles the cell.", "The dispersion's lines are in the reciprocal axes of the conventional cell, and run from Γ up to the wave that doubles the primitive cell. A point with * is interpolated, which is least sure for the lowest branches, and can make a real mode imaginary. At ζ = 0 the longitudinal modes have their shift for that direction. On a superlattice under 10 Å across, a low mode with * can be off by half or more, as one was in our test of HfVGe.", "A negative frequency is an imaginary one.", "Wavevectors q are in the reciprocal axes of the conventional cell.", "The values leave out spin–orbit coupling.", "The remaining notes are on the crystal's structure and ground state.", "In a wide-gap oxide of Ti, V, Nb, Ta, Mo or W, the gap in r²SCAN is typically 0 to 15% below the measured edge of absorption, by our tests."], "caution": "Some of these results are doubtful; see the notes after them.", "values": {"has_imaginary_modes": true, "most_imaginary_frequency_cm-1": -48, "most_imaginary_at": "q = (0, 1/2, 0)", "highest_frequency_cm-1": 1537, "optical_frequencies_at_gamma_cm-1": [-13, 58, 58, 84, 86, 90, 93, 94, 109, 113, 136, 146, 158, 160, 186, 199, 212, 237, 238, 240, 262, 270, 272, 284, 293, 303, 335, 340, 343, 345, 392, 524, 535, 556, 589, 634, 637, 645, 654, 672, 672, 691, 702, 728, 730, 933, 938, 1065, 1080, 1199, 1202, 1315, 1319, 1329, 1354, 1369, 1519], "highest_longitudinal_frequency_at_gamma_cm-1": 1537, "frequencies_at_zone_boundary_cm-1": {"q = (0, 1/2, 0)": [-48, -37, 20, 51, 56, 59, 78, 84, 87, 87, 110, 112, 120, 123, 151, 164, 183, 188, 198, 214, 218, 231, 264, 265, 298, 307, 321, 329, 343, 359, 362, 370, 375, 385, 523, 529, 553, 564, 640, 647, 691, 692, 710, 714, 729, 733, 906, 907, 915, 969, 1062, 1077, 1190, 1192, 1310, 1321, 1323, 1331, 1352, 1448], "q = (1/2, 1/2, 1/2)": [-45, -45, 56, 56, 77, 77, 79, 79, 107, 107, 115, 115, 122, 122, 174, 174, 194, 194, 204, 204, 230, 230, 267, 267, 297, 297, 326, 326, 342, 342, 360, 360, 378, 378, 516, 516, 565, 565, 651, 651, 692, 692, 711, 711, 728, 728, 904, 904, 922, 922, 1079, 1079, 1209, 1209, 1327, 1327, 1330, 1330, 1391, 1391], "q = (0, 1/2, 1/2)": [25, 25, 47, 47, 80, 80, 80, 80, 94, 94, 104, 104, 132, 132, 144, 144, 165, 165, 211, 211, 223, 223, 267, 267, 303, 303, 323, 323, 359, 359, 368, 368, 375, 375, 538, 538, 547, 547, 643, 643, 691, 691, 712, 712, 730, 730, 906, 906, 939, 939, 1070, 1070, 1191, 1191, 1316, 1316, 1326, 1326, 1407, 1407], "q = (0, 0, 1/2)": [34, 34, 50, 50, 58, 58, 88, 88, 95, 95, 106, 106, 120, 120, 144, 144, 171, 171, 204, 204, 239, 239, 258, 258, 277, 277, 292, 292, 322, 322, 341, 341, 403, 403, 540, 540, 578, 578, 635, 635, 650, 650, 672, 672, 702, 702, 729, 729, 936, 936, 1073, 1073, 1201, 1201, 1317, 1317, 1359, 1359, 1507, 1507], "q = (1/2, 0, 0)": [38, 38, 57, 57, 80, 80, 86, 86, 99, 99, 103, 103, 129, 129, 175, 175, 187, 187, 199, 199, 250, 250, 262, 262, 277, 277, 290, 290, 298, 298, 345, 345, 366, 366, 537, 537, 573, 573, 636, 636, 670, 670, 675, 675, 694, 694, 725, 725, 925, 925, 1080, 1080, 1241, 1241, 1320, 1320, 1363, 1363, 1477, 1477], "q = (1/2, 1/2, 0)": [43, 43, 65, 65, 81, 81, 85, 85, 104, 104, 116, 116, 128, 128, 144, 144, 194, 194, 213, 213, 226, 226, 270, 270, 297, 297, 324, 324, 338, 338, 367, 367, 376, 376, 531, 531, 553, 553, 650, 650, 692, 692, 711, 711, 728, 728, 904, 904, 923, 923, 1079, 1079, 1211, 1211, 1317, 1317, 1331, 1331, 1397, 1397], "q = (1/2, 0, 1/2)": [47, 47, 57, 57, 66, 66, 86, 86, 94, 94, 109, 109, 139, 139, 174, 174, 181, 181, 206, 206, 247, 247, 251, 251, 262, 262, 298, 298, 311, 311, 344, 344, 361, 361, 520, 520, 582, 582, 636, 636, 669, 669, 676, 676, 694, 694, 726, 726, 924, 924, 1081, 1081, 1232, 1232, 1328, 1328, 1362, 1362, 1472, 1472]}, "dispersion_cm-1": {"(ζ, 0, 0)": {"ζ = 0": [-13, 0, 0, 0, 58, 58, 84, 86, 90, 94, 108, 109, 113, 136, 146, 158, 163, 187, 199, 212, 237, 238, 240, 270, 272, 284, 293, 303, 312, 335, 343, 345, 363, 392, 535, 545, 556, 589, 634, 637, 654, 664, 672, 677, 691, 702, 728, 730, 933, 938, 1065, 1084, 1202, 1264, 1315, 1329, 1354, 1369, 1445, 1519], "ζ = 1/4*": [20, 37, 49, 52, 64, 75, 85, 86, 92, 95, 107, 113, 122, 128, 149, 166, 177, 185, 199, 206, 240, 241, 248, 269, 275, 284, 289, 299, 305, 322, 340, 348, 365, 378, 530, 551, 558, 583, 634, 636, 662, 666, 673, 676, 692, 699, 727, 728, 928, 932, 1071, 1085, 1217, 1258, 1316, 1325, 1357, 1368, 1454, 1505], "ζ = 1/2": [38, 38, 57, 57, 80, 80, 86, 86, 99, 99, 103, 103, 129, 129, 175, 175, 187, 187, 199, 199, 250, 250, 262, 262, 277, 277, 290, 290, 298, 298, 345, 345, 366, 366, 537, 537, 573, 573, 636, 636, 670, 670, 675, 675, 694, 694, 725, 725, 925, 925, 1080, 1080, 1241, 1241, 1320, 1320, 1363, 1363, 1477, 1477]}, "(0, ζ, 0)": {"ζ = 0": [-13, 0, 0, 0, 58, 62, 84, 86, 90, 93, 94, 109, 119, 137, 146, 158, 160, 186, 212, 235, 237, 240, 262, 270, 271, 272, 284, 293, 304, 335, 340, 343, 345, 392, 524, 535, 556, 591, 637, 645, 654, 672, 672, 691, 699, 728, 730, 851, 933, 938, 1065, 1081, 1199, 1202, 1315, 1319, 1329, 1354, 1369, 1536], "ζ = 1/4*": [-27, 33, 39, 65, 75, 76, 82, 88, 92, 97, 101, 113, 134, 147, 147, 156, 164, 179, 191, 212, 228, 230, 255, 265, 277, 289, 302, 332, 334, 337, 338, 358, 361, 386, 524, 532, 554, 567, 643, 651, 681, 683, 702, 704, 725, 733, 805, 886, 921, 947, 1063, 1078, 1193, 1197, 1313, 1320, 1329, 1338, 1360, 1488], "ζ = 1/2": [-48, -37, 20, 51, 56, 59, 78, 84, 87, 87, 110, 112, 120, 123, 151, 164, 183, 188, 198, 214, 218, 231, 264, 265, 298, 307, 321, 329, 343, 359, 362, 370, 375, 385, 523, 529, 553, 564, 640, 647, 691, 692, 710, 714, 729, 733, 906, 907, 915, 969, 1062, 1077, 1190, 1192, 1310, 1321, 1323, 1331, 1352, 1448]}, "(0, 0, ζ)": {"ζ = 0": [-13, 0, 0, 0, 58, 60, 84, 87, 90, 93, 104, 110, 113, 136, 146, 158, 160, 186, 199, 212, 237, 238, 240, 262, 272, 277, 293, 303, 315, 335, 340, 343, 392, 409, 524, 556, 568, 589, 634, 637, 645, 654, 672, 672, 702, 702, 728, 730, 933, 939, 1065, 1081, 1199, 1202, 1315, 1319, 1354, 1367, 1494, 1519], "ζ = 1/4*": [19, 29, 33, 34, 58, 59, 85, 89, 92, 92, 103, 112, 113, 131, 143, 154, 162, 181, 200, 209, 238, 240, 244, 266, 268, 282, 288, 301, 317, 330, 340, 342, 396, 407, 529, 552, 571, 586, 634, 637, 647, 653, 672, 672, 702, 702, 728, 730, 934, 938, 1067, 1078, 1200, 1202, 1316, 1319, 1355, 1365, 1498, 1516], "ζ = 1/2": [34, 34, 50, 50, 58, 58, 88, 88, 95, 95, 106, 106, 120, 120, 144, 144, 171, 171, 204, 204, 239, 239, 258, 258, 277, 277, 292, 292, 322, 322, 341, 341, 403, 403, 540, 540, 578, 578, 635, 635, 650, 650, 672, 672, 702, 702, 729, 729, 936, 936, 1073, 1073, 1201, 1201, 1317, 1317, 1359, 1359, 1507, 1507]}}, "density_of_states": {"bin_width_cm-1": 100, "percent_of_modes": [15, 15, 13, 13, 0, 7, 8, 6, 1, 4, 3, 1, 3, 8, 2, 0], "percent_imaginary": 0.5}, "mean_frequency_cm-1": null, "zero_point_energy_meV_per_atom": null, "vibrational_entropy_J_per_K_mol_atoms": null, "isochoric_heat_capacity_J_per_K_mol_atoms": null}, "structure": {"cell": {"a": 7.429, "b": 3.91, "c": 9.285}, "sites": [["K", "2a", 0, 0.0279, 0], ["Ta", "2a", 0, 0.3125, 0.3923], ["B", "4b", 0.1661, 0.5156, 0.6808], ["O", "2a", 0, 0.5433, 0.7513], ["O", "2a", 0, 0.8414, 0.3929], ["O", "4b", 0.1833, 0.3617, 0.5509], ["O", "4b", 0.191, 0.3407, 0.2478]], "relaxed_in": "r²SCAN", "starting_structure": "a calculated one from the Materials Project"}, "ground_state": {"method": "r²SCAN", "program": "our DFT code", "energy_above_hull_meV_per_atom": 13, "magnetic_order": "none"}, "notes_on_the_results": {"notes": ["There are imaginary modes at 3 of the 8 wavevectors that were calculated. The lowest calculated mode is 48i cm⁻¹ at q = (0, 1/2, 0). It has 86% of its kinetic energy on O. O moves furthest. So the crystal would distort at 0 K, unless zero-point motion prevents it. Heat can make such a structure stable, which harmonic phonons can't show.", "The sums over the modes don't count as values, since they need every mode to be real. With every imaginary mode, which is 0.5% of all, taken as a real one of the same size, the sums over the zone give a mean frequency of 508 cm⁻¹, a zero-point energy of 94.6 meV per atom, and at 298 K an entropy of 19.7 and a heat capacity of 16.1 J/(K·mol of atoms). The lowest gap in the spectrum runs from 409 to 516 cm⁻¹."]}, "run_times": {"this_property": ["Our DFT code, r²SCAN single point, 35 runs (20 atoms, 48 k-points): 16 to 22 s each on 4 vCPUs (AMD EPYC), summing to 11 min.", "Our DFT code, r²SCAN single point, 111 runs (40 atoms, 24 k-points): 8 to 17 s each on 16 vCPUs (AMD EPYC), summing to 25 min.", "Our DFT code, r²SCAN DFPT permittivity and Born charges with their ground state (20 atoms, 40 k-points, further k-points of its own for the field's response): 1.8 min on 4 vCPUs (Intel Xeon Platinum 8259CL).", "phonopy, phonon spectrum and thermal properties from given force constants (20 atoms): 5 s on 4 vCPUs (AMD EPYC).", "phonopy, phonon density of states from given force constants (20 atoms): 2 s on 4 vCPUs (AMD EPYC).", "phonopy, phonon dispersion from given force constants (20 atoms): 2 s on 4 vCPUs (AMD EPYC).", "Together these used 7.6 vCPU-hours."]}}